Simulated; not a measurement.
{"formula": "NaAlP2S6", "space_group": "Fdd2", "property": "Seebeck coefficient against doping and temperature", "of": {"carriers": "holes"}, "method": {"name": "Boltzmann equation at a constant relaxation time, on HSE06's bands with spin–orbit coupling, as our own script fitted them to its levels and r²SCAN's", "program": "The DFT code and BoltzTraP2 26.3.1", "known_error": "In our only tests with gaps over 1 eV in r²SCAN, on three oxides and TiCoSb, whose gaps reach 2.2 eV, it fell short of all 14 measured coefficients, typically by a third. Our checks add no k-points between the lines that a note describes, so a value can occasionally be off by several times what they show, above all where many bands cross near an edge, as in a supercell."}, "notes": ["Each mass is that of one parabolic band with as many holes and the same conductivity or Seebeck coefficient.", "The values without an axis are for grains of all orientations side by side.", "While one sign of carrier conducts, the coefficient depends on how the relaxation time changes with energy, and not on its length. The second set of values has scattering in proportion to the density of states, which in doped crystals missed measurements by more, nearly always falling short, and sometimes had the wrong sign.", "Doping only moves the Fermi level in the static crystal's bands, which is crude at 10²¹ per cm³. Phonon drag and polarons are left out, and whether the crystal can be so doped or so heated isn't calculated.", "The remaining notes are on the crystal's structure and ground state.", "The gap in r²SCAN is typically 20 to 30% too narrow, by our tests."], "caution": "Some of these results are doubtful; see the notes after them.", "values": {"net_doping_per_cm3": [1e+18, 1e+19, 1e+20, 1e+21], "seebeck_coefficient_microvolt_per_K": {"300 K": [753, 554, 356, 154], "600 K": [782, 584, 385, 180], "900 K": [800, 601, 402, 200]}, "seebeck_coefficient_with_scattering_by_density_of_states_microvolt_per_K": {"300 K": [766, 568, 372, 186], "600 K": [799, 600, 401, 195], "900 K": [804, 606, 407, 201]}, "seebeck_coefficient_by_axis_microvolt_per_K": {"a": {"300 K": [753, 554, 356, 152], "600 K": [779, 581, 382, 176], "900 K": [796, 598, 399, 196]}, "b": {"300 K": [751, 553, 354, 152], "600 K": [780, 582, 383, 178], "900 K": [797, 598, 399, 196]}, "c": {"300 K": [755, 556, 358, 158], "600 K": [786, 588, 389, 185], "900 K": [805, 607, 408, 206]}}, "conductivity_over_relaxation_time_1e18_per_ohm_m_s": {"300 K": [0.0072, 0.072, 0.71, 6.8], "600 K": [0.0061, 0.061, 0.61, 5.8], "900 K": [0.0052, 0.052, 0.51, 4.8]}, "conductivity_over_relaxation_time_by_axis_1e18_per_ohm_m_s": {"a": {"300 K": [0.0054, 0.053, 0.53, 5.1], "600 K": [0.0045, 0.045, 0.45, 4.3], "900 K": [0.0037, 0.037, 0.37, 3.5]}, "b": {"300 K": [0.0087, 0.087, 0.87, 8.2], "600 K": [0.0074, 0.074, 0.73, 7.0], "900 K": [0.0061, 0.061, 0.61, 5.7]}, "c": {"300 K": [0.0075, 0.075, 0.74, 7.1], "600 K": [0.0066, 0.065, 0.65, 6.3], "900 K": [0.0056, 0.056, 0.56, 5.3]}}, "fermi_level_below_the_valence_band_top_eV": {"300 K": [-0.17, -0.11, -0.05, 0.02], "600 K": [-0.38, -0.26, -0.14, -0.01], "900 K": [-0.6, -0.42, -0.24, -0.05]}, "conductivity_mass_in_electron_masses": {"300 K": [3.9, 3.9, 3.9, 4.1], "600 K": [4.6, 4.6, 4.6, 4.8], "900 K": [5.5, 5.5, 5.5, 5.8]}, "seebeck_mass_in_electron_masses": {"300 K": [7.4, 7.4, 7.4, 6.4], "600 K": [4.7, 4.7, 4.6, 4.0], "900 K": [3.6, 3.6, 3.5, 3.2]}, "highest_power_factor_over_relaxation_time_1e10_W_per_m_K2_s": {"300 K": 17, "600 K": 19, "900 K": 19}, "doping_at_that_power_factor_per_cm3": {"300 K": 7e+20, "600 K": 9e+20, "900 K": 1e+21}, "seebeck_coefficient_at_that_power_factor_microvolt_per_K": {"300 K": 185, "600 K": 194, "900 K": 200}, "gap_of_these_bands_eV": 3.7}, "structure": {"cell": {"a": 8.198, "b": 11.026, "c": 20.862}, "sites": [["Na", "8a", 0, 0, 0], ["Al", "8a", 0, 0, 0.3361], ["P", "16b", 0.1102, 0.4409, 0.6758], ["S", "16b", 0.0038, 0.2786, 0.8487], ["S", "16b", 0.03, 0.2392, 0.5099], ["S", "16b", 0.034, 0.267, 0.668]], "relaxed_in": "r²SCAN", "starting_structure": "a calculated one from the Materials Project"}, "ground_state": {"method": "r²SCAN", "program": "dft", "energy_above_hull_meV_per_atom": 0, "magnetic_order": "none"}, "notes_on_the_results": {"notes": ["The bands are r²SCAN's, corrected by a fit to HSE06's own levels at 34 k-points. Near the edges the fit misses a point that is left out of it by about 2 meV, on average.", "The bands have a gap of 3.70 eV, against a gap of 3.06 eV in r²SCAN with spin–orbit coupling.", "Within 0.3 eV of their top, the valence bands have maxima at a point near k = (0.47, 0.3, 0) (4 valleys), at the zone-boundary point k = (0, 1, 0) (one valley, 0.03 eV lower), at a point near k = (0.02, 0.48, 0.02) (2 valleys, 0.21 eV lower), at a point near k = (0.73, 0.13, 0) (2 valleys, in one spin–orbit branch, 0.23 eV lower) and further off at other points. Here k is in the reciprocal axes of the conventional cell. Valleys with a barrier of under 15 meV between them count as one. Where the coupling parts the spins, a valley that is named for a point may lie beside it. Where two bands cross, the interpolation can make the crossing look like a valley.", "The sums count the calculated bands' states within 1.2 eV of the band edges, with BoltzTraP2's limit on the Fermi function's argument (fd._FD_XMAX) set to 60. For the second set, our script finds the mean squared velocity at each energy in bins of 0.005 meV, on up to eight randomly shifted k-meshes.", "BoltzTraP2 interpolated the bands from 824 k-points that symmetry leaves distinct, and misses further points near the edges by about 1 meV. The crystal's lattice planes lie up to 10.4 Å apart, so each k-point near a band edge was put on a line of 16 across the zone, at right angles to those planes. As a check, the sums were repeated with lines of half as many, and with a Fourier series that is smoother from one line to the next, each time with other random shifts. That changes the given tables of Seebeck coefficients and conductivities by 1% or less, with a coefficient's size taken as at least 86 μV/K and at most 500.", "The highest power factor is sought among the dopings of 10¹⁷ to 10²¹ per cm³ that give the coefficient the carriers' own sign, and leave the Fermi level within 0.5 eV of the gap. At 900 K it is still rising at one of those limits."]}, "run_times": {"this_property": ["r²SCAN+SOC single point with band energies, 7 runs (20 atoms, 24 k-points): from 12 s (bands at 5 k-points) to 78 s (bands at 64 k-points) on 16 vCPUs (AMD EPYC), summing to 4.8 min.", "Gaussian-process model of a hybrid's correction to the bands, 3 runs: 1 to 2 s each on 4 vCPUs (AMD EPYC), summing to 5 s.", "HSE06+SOC single point with band energies, 2 runs (20 atoms, 9 k-points, light settings): 4.2 min (bands at 12 k-points) and 5.3 min (bands at 18 k-points) on 16 vCPUs (AMD EPYC).", "r²SCAN+SOC single point with band energies, 6 runs (20 atoms, 24 k-points): from 2.9 min to 6.1 min (both of those: bands at 110 k-points) on 16 vCPUs (Intel Xeon), summing to 25 min.", "BoltzTraP2, band interpolation and Boltzmann transport, 3 runs (20 atoms, 38 bands): from 40 s (439 irreducible k-points) to 45 s (824 irreducible k-points) on 4 vCPUs (AMD EPYC), summing to 2.2 min.", "BoltzTraP2, band interpolation and search for valleys (20 atoms, 38 bands, 169 irreducible k-points): 5 s on 4 vCPUs (AMD EPYC).", "Together these used 11 vCPU-hours."]}}